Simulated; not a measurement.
{"conductor": "MoSi2 (C11b)", "boundary": "(112)[1-10] symmetric tilt boundary", "disorientation_deg": 60, "guest": "O as an interstitial", "series": ["The resistance that guests add to the (112)[1-10] symmetric tilt boundary of MoSi2 (C11b)", "The resistance that O adds to conductors' grain boundaries"], "method": "Landauer transmission at zero bias between two semi-infinite perfect crystals, from plane-wave PAW DFT in our DFT code, in r²SCAN, PBEsol and LAK (the meta-GGA of Lebeda, Aschebrock and Kümmel), all on one structure. The junction's potential comes from a slab of 429 atoms, with about 25 Å or more of each crystal, k-points that span 38 Å or more, a Gaussian smearing of 0.1 eV and no search for lower electronic states. Each crystal's potential comes from a bulk run of its own. The plane waves fade out smoothly around 540 eV in r²SCAN, 510 eV in PBEsol and 570 eV in LAK. The conductance per area, G, is averaged over the electrons' energies at 300 K, with the atoms at rest, and is summed over 714 inequivalent k-points in r²SCAN, which the program refined. With G₁ and G₂ the perfect crystals' ballistic conductances, the specific resistance is 1/G − (1/G₁ + 1/G₂)/2, a formula that takes the arriving electrons' directions to be randomised. 1 fΩ m² is 10⁻¹⁵ Ω m². Those sizes and methods are of the cell with 1.22 guests per nm². The clean boundary has the same cutoffs, in its own repeat.", "structure_found_by": "The clean boundary is flat, ordered and at 0 K. 1,605 trials on interatomic potentials, ranked by the learned potential PET-MAD, proposed its forms, at the crystal's own composition. r²SCAN relaxed the best in a periodic bicrystal, whose boundaries are about 14 Å apart, and this is the lowest that ended soundly, or the simplest that ties with it. It was then set between two perfect crystals at r²SCAN's lattice, which were held at the offset of that bicrystal's grains, and r²SCAN relaxed the 21 Å between them again, in a slab with about 7 Å or more of each. At 1.22 guests per nm², a learned potential proposed the guest's sites, r²SCAN relaxed 9 of them, and the lowest sound one was taken. Every cell was relaxed as a bicrystal with guests at one of its two boundaries, whose grains could part and slide, and then between perfect crystals as the clean one was. The guests are an ordered array, and not a random one. The dilute guest had no moment over 0.1 μB, so no cell has spin.", "tests": "On 15 ordered grain boundaries in 11 conductors, 25 Å of each crystal in the slab changed the resistance by at most 0.5%. Relaxing a region about 10 Å thicker around each of those boundaries changed its resistance by at most 2%. As a second code, SIESTA with TBtrans repeated 200 of our smaller ordered boundaries in PBEsol, on the same structures and by the same formula. Of those, 95 had a guest, and 183 were drawn at random. It gave no result on 2 more. Our DFT code's whole resistance differed from SIESTA's by a median 1.3%, and by at most 20%. In seven null tests, in which the guest was the host's own atom in a shaken supercell, the resistance came within 1.5% of the clean boundary's, and our margin for a real change is twice that. Without the refined run, what the guests add in the main method moved by a median 0.2% of the clean boundary's resistance, and by at most 3%, in 51 cells of 19 cases. A null test at copper's coherent twin was then 3.6% off, so without that run the margin is 7% at a boundary that reflects under a tenth. None of those 51 cells was of this crystal.", "lab_check": "We found no usable measurement of what a known amount of an impurity adds to a boundary's resistance. On elemental metals' clean boundaries this method missed its lab check, as in earlier studies, since real polycrystals resisted up to several times as much.", "the_dilute_site": {"about": "In r²SCAN, PBEsol and RPBE, on r²SCAN's structures, scaled to each method's lattice, at a fixed length and at 0 K. A negative energy favours the boundary over the guest's lowest such site in the bulk. That form was also relaxed in a larger cell, of 432 sites, and these energies count from there. In 20 tests, twice the area moved such an energy by about 0.04 eV on average (3 to 6% of the mean size), and by 0.2 eV at most. The lab check above isn't of these energies.", "sort": "an added atom", "distance_from_the_boundary's_plane_A": 0.98, "segregation_energy_eV": {"r²SCAN": -1.94, "PBEsol": -1.81, "RPBE": -1.76}}, "by_coverage": [{"guests_per_nm2": 1.22, "guests'_spacing_along_their_rows_and_between_those_A": [9.1, 9.1], "doubts": ["Some of these results are doubtful; see the notes after them."], "results": {"r²SCAN": {"specific_resistance_fOhm_m2": 10.5, "conductance_per_fOhm_m2": 0.055, "perfect_crystal's_ballistic_conductance_per_fOhm_m2": 0.13, "percent_of_channels_reflected": 57.6, "program's_estimate_of_the_k_sum's_error_in_the_conductance_percent": 1.0}, "PBEsol": {"specific_resistance_fOhm_m2": 9.11, "conductance_per_fOhm_m2": 0.06232, "perfect_crystal's_ballistic_conductance_per_fOhm_m2": 0.144, "percent_of_channels_reflected": 56.8, "program's_estimate_of_the_k_sum's_error_in_the_conductance_percent": 0.9}, "LAK": {"specific_resistance_fOhm_m2": 12.6, "conductance_per_fOhm_m2": 0.04708, "perfect_crystal's_ballistic_conductance_per_fOhm_m2": 0.116, "percent_of_channels_reflected": 59.5, "program's_estimate_of_the_k_sum's_error_in_the_conductance_percent": 0.9}}, "clean_boundary's_specific_resistance_fOhm_m2": {"r²SCAN": 14.8, "PBEsol": 13.7, "LAK": 16.4}, "added_resistance_fOhm_m2": {"r²SCAN": -4.4, "PBEsol": -4.6, "LAK": -3.7}, "added_as_percent_of_the_clean": {"r²SCAN": -29, "PBEsol": -34, "LAK": -23}, "agreement": "All 3 methods with a value have it lower the resistance, by 23% to 34%.", "in_r²SCAN": {"guest's_neighbours_within_1.25_times_its_shortest_bonds_A": {"Si": [1.7, 1.79], "Mo": [2.07]}, "widening_over_the_clean_boundary_A": 0.04, "grains'_slide_from_the_start_A": 0.06, "largest_change_in_a_distance_under_3.5_A_from_the_start_A": 0.01, "guest's_Bader_charge_e": -1.65}, "notes_on_the_results": {"doubts": ["In r²SCAN and PBEsol and LAK this cell or the clean one lacks the second, refined self-consistent run, so their difference is less sure.", "That matters more in this crystal. ", "In the transmission's longer slab r²SCAN leaves a force of 0.11 eV/Å on a relaxed atom.", "In r²SCAN, PBEsol and LAK: a crystal has few channels. "]}}], "the_boundary": {"about": "In r²SCAN, for the clean boundary in the periodic bicrystal. A bond joins unlike atoms within 3.28 Å. An atom is disturbed if its neighbours lie, as a root mean square, over a tenth of the shortest bond from their places in either grain.", "lattice_constants_A": [3.202, 3.202, 7.818], "energy_J_m2": 1.623, "excess_volume_A3_per_A2": 0.39, "repeat's_area_A2": 20.5, "the_boundary's_plane_is": "a mirror", "disturbed_atoms_per_nm2": 34.2, "net_bonds_missing_per_nm2": 9.8, "shortest_distances_A": {"bicrystal": {"Mo–Mo": 3.16, "Mo–Si": 2.44, "Si–Si": 2.26}, "bulk": {"Mo–Mo": 3.2, "Mo–Si": 2.6, "Si–Si": 2.58}}}, "structure_at_1.22_guests_per_nm2": {"guest's_place_among_the_atoms_between_counted_from_0": 59, "repeat_in_the_plane_A": [[9.056, 0.0, 0.0], [4.528, 9.0347, 0.0]], "lower_crystal": {"fills_the_heights_below_A": 3.789, "vectors_A": [[0.0, 4.5174, 0.0], [-4.528, 0.0, 0.0], [2.264, 1.1347, 1.9591]], "atoms_A": [["Mo", 12.452, 8.467, 6.071], ["Si", 12.452, 6.199, 7.384], ["Si", 12.452, 3.97, 8.675]]}, "atoms_between_A": [["Mo", 10.188, 7.33, 4.112], ["Mo", 5.661, 7.329, 4.111], ["Mo", 5.661, 2.813, 4.113], ["Mo", 10.188, 2.813, 4.114], ["Si", 7.925, 1.697, 4.755], ["Si", 3.396, 1.696, 4.754], ["Si", 7.925, 6.213, 4.752], ["Si", 3.395, 6.214, 4.751], ["Si", 10.188, 5.061, 5.421], ["Si", 5.66, 5.057, 5.42], ["Si", 5.66, 0.541, 5.422], ["Si", 1.132, 0.542, 5.417], ["Mo", 12.453, 8.464, 6.073], ["Mo", 7.924, 8.465, 6.075], ["Mo", 7.923, 3.943, 6.08], ["Mo", 3.397, 3.942, 6.075], ["Si", 10.189, 2.832, 6.719], ["Si", 5.661, 2.822, 6.712], ["Si", 10.189, 7.347, 6.716], ["Si", 5.66, 7.347, 6.697], ["Si", 3.391, 6.197, 7.393], ["Si", 7.927, 6.195, 7.395], ["Si", 3.396, 1.675, 7.397], ["Si", 7.926, 1.673, 7.397], ["Mo", 10.186, 5.079, 8.006], ["Mo", 5.659, 5.068, 8.011], ["Mo", 1.127, 0.56, 8.023], ["Mo", 5.667, 0.558, 8.025], ["Si", 3.396, 3.963, 8.681], ["Si", 7.924, 3.96, 8.694], ["Si", 7.926, 8.479, 8.695], ["Si", 12.449, 8.483, 8.695], ["Si", 5.659, 7.309, 9.264], ["Si", 10.179, 7.326, 9.366], ["Si", 5.658, 2.807, 9.366], ["Si", 10.193, 2.819, 9.377], ["Mo", 3.389, 1.676, 10.005], ["Mo", 3.394, 6.224, 10.006], ["Mo", 7.922, 6.207, 10.007], ["Mo", 7.935, 1.69, 10.055], ["Si", 10.182, 5.075, 10.54], ["Si", 5.65, 0.549, 10.557], ["Si", 5.661, 5.077, 10.562], ["Si", 1.132, 0.523, 10.564], ["Si", 3.387, 3.955, 11.328], ["Si", 12.45, 8.483, 11.374], ["Si", 7.927, 3.921, 11.387], ["Si", 7.874, 8.5, 11.386], ["Mo", 5.655, 7.25, 11.828], ["Mo", 5.638, 2.809, 11.895], ["Mo", 10.247, 2.891, 11.899], ["Mo", 10.158, 7.336, 11.915], ["Si", 7.933, 6.263, 12.729], ["Si", 3.306, 6.265, 12.732], ["Si", 3.421, 1.777, 12.745], ["Si", 7.938, 1.696, 12.836], ["Si", 5.622, 4.979, 12.977], ["Si", 5.637, 0.497, 12.978], ["Si", 10.162, 5.02, 12.98], ["O", 9.664, 1.337, 13.134], ["Si", 5.535, 7.504, 14.087], ["Mo", 7.832, 4.002, 14.133], ["Mo", 3.33, 3.988, 14.139], ["Mo", 7.883, 8.48, 14.141], ["Mo", 12.228, 8.414, 14.225], ["Si", 1.014, 0.774, 14.69], ["Si", 10.075, 4.968, 15.243], ["Si", 5.58, 4.959, 15.251], ["Si", 5.537, 0.473, 15.281], ["Si", 3.277, 1.744, 15.455], ["Si", 7.814, 1.735, 15.494], ["Si", 7.881, 6.254, 15.514], ["Si", 3.234, 6.22, 15.533], ["Mo", 10.086, 2.791, 16.308], ["Mo", 10.078, 7.3, 16.345], ["Mo", 5.56, 2.79, 16.347], ["Mo", 5.563, 7.268, 16.371], ["Si", 3.298, 3.917, 16.883], ["Si", 7.821, 3.919, 16.888], ["Si", 7.815, 8.451, 16.889], ["Si", 12.348, 8.446, 16.895], ["Si", 1.026, 0.535, 17.594], ["Si", 5.556, 5.059, 17.675], ["Si", 10.085, 5.041, 17.686], ["Si", 5.555, 0.526, 17.695], ["Mo", 3.287, 1.659, 18.212], ["Mo", 7.826, 1.66, 18.218], ["Mo", 3.294, 6.181, 18.235], ["Mo", 7.818, 6.18, 18.237], ["Si", 10.086, 2.767, 18.86], ["Si", 5.556, 2.782, 18.874], ["Si", 10.082, 7.295, 18.881], ["Si", 5.556, 7.29, 18.951], ["Si", 7.82, 8.451, 19.548], ["Si", 12.348, 8.45, 19.551], ["Si", 3.292, 3.928, 19.552], ["Si", 7.821, 3.929, 19.553], ["Mo", 1.028, 0.528, 20.201], ["Mo", 10.085, 5.041, 20.216], ["Mo", 5.556, 0.526, 20.219], ["Mo", 5.555, 5.041, 20.224], ["Si", 3.291, 1.643, 20.837], ["Si", 7.821, 1.643, 20.84], ["Si", 7.822, 6.162, 20.844], ["Si", 3.29, 6.162, 20.845], ["Si", 10.084, 2.796, 21.515], ["Si", 5.556, 2.793, 21.524], ["Si", 5.556, 7.315, 21.534], ["Si", 10.084, 7.314, 21.521], ["Mo", 12.348, 8.431, 22.162], ["Mo", 7.819, 8.431, 22.162], ["Mo", 3.292, 3.911, 22.159], ["Mo", 7.821, 3.911, 22.16], ["Si", 10.084, 5.026, 22.815], ["Si", 5.556, 5.026, 22.815], ["Si", 1.028, 0.511, 22.81], ["Si", 5.556, 0.509, 22.817], ["Si", 7.82, 1.664, 23.483], ["Si", 3.291, 1.664, 23.482], ["Si", 3.291, 6.18, 23.484], ["Si", 7.821, 6.181, 23.484], ["Mo", 10.084, 7.297, 24.122], ["Mo", 5.556, 7.297, 24.123], ["Mo", 10.084, 2.78, 24.121], ["Mo", 5.556, 2.78, 24.123]], "upper_crystal": {"fills_the_heights_above_A": 24.447, "vectors_A": [[0.0, -4.5174, 0.0], [4.528, 0.0, 0.0], [-2.264, -1.1347, 1.9591]], "atoms_A": [["Mo", 12.348, 1.669, 18.247], ["Si", 12.348, 3.937, 19.561], ["Si", 12.348, 6.166, 20.851]]}}, "run_times": ["r²SCAN relaxation between two leads, in our DFT code (53 atoms): 12 s on one H200.", "r²SCAN relaxation of a bicrystal and its third vector, in our DFT code (169 atoms): 17 s on one H100.", "r²SCAN relaxation of a bicrystal and its third vector, in our DFT code (168 atoms): 8 s on one H200.", "r²SCAN relaxation between two leads, in our DFT code (213 atoms): 24 s on one H100.", "r²SCAN transmission in our DFT code (429 atoms): 959 s on one H100.", "PBEsol transmission in our DFT code (429 atoms): 741 s on one H100.", "LAK transmission in our DFT code (429 atoms): 1,428 s on one H100.", "r²SCAN transmission in our DFT code (107 atoms): 1,993 s on 32 vCPUs (Intel Xeon).", "PBEsol transmission in our DFT code (107 atoms): 278 s on 32 vCPUs (AMD EPYC).", "LAK transmission in our DFT code (107 atoms): 1,507 s on 32 vCPUs (Intel Xeon)."]}